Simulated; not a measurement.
{"formula": "RbAgH2", "space_group": "I-42d", "property": "spin–orbit splittings at the band edges", "method": {"name": "r²SCAN with spin–orbit coupling", "program": "dft", "known_error": "In our tests on 11 semiconductors with no atom heavier than tellurium, r²SCAN's split-off energies were typically 5% under the measured ones (in Carrier and Wei, arXiv:cond-mat/0403409), while its gaps are usually too narrow, and its spin splittings have had only one test against measurement (Sakano et al., arXiv:1205.3005)."}, "notes": ["The bands, and so the gap, were made self-consistent with spin–orbit coupling, with no atom moved.", "Coordinates of k are in the reciprocal axes of the conventional cell.", "The remaining notes are on the crystal's structure and ground state.", "The gap in r²SCAN is typically 20 to 30% too narrow, by our tests."], "structure": {"cell": {"a": 5.876, "c": 8.097}, "sites": [["Rb", "4a", 0, 0, 0], ["Ag", "4b", 0, 0, 0.5], ["H", "8d", 0.4144, 0.25, 0.125]], "relaxed_in": "r²SCAN", "starting_structure": "a calculated one from the Alexandria database"}, "values": {"r²SCAN_gap_without_the_coupling_eV": 2.84, "r²SCAN_gap_with_the_coupling_eV": 2.82, "valence_top_at": "Γ", "conduction_bottom_at": "near k = (0.35, 0.35, 0)", "valence_spin_splitting_meV": 0, "valence_spin_splitting_coefficient_α_eV_Å": "under 0.05", "conduction_spin_splitting_meV": 35}, "ground_state": {"method": "r²SCAN", "program": "dft", "energy_above_hull_meV_per_atom": 15, "magnetic_order": "none"}, "notes_on_the_results": {"notes": ["Without the coupling, neither edge is a threefold level that lies clear of the other bands, so no split-off energy is given.", "Spins at the valence edge: the band's two branches lie within 1 meV of each other. Near Γ they have no splitting that is linear in k, or one with a coefficient under 0.05 eV Å. The fit gives about 0.032, which is too small to be resolved here.", "Spins at the conduction edge: the band's two branches lie 35 meV apart. The edge is a valley away from the k-points at which time reversal makes them meet, so it has no linear coefficient."]}, "run_times": {"this_property": ["r²SCAN+SOC single point with band energies (8 atoms, 75 k-points, with a search for the band edges over many further k-points): 13 s on 16 vCPUs (Intel Xeon)."]}}